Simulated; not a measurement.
{"formula": "Tl5Te2I", "space_group": "I4/mcm", "property": "Bader charges", "method": {"name": "r²SCAN+rVV10, with Bader's analysis of the density", "program": "our DFT code", "known_error": "In our tests on over 100 crystals, our DFT code's and VASP's mean charges of an element differed by 0.01 e in the median, and by about 0.3 e at most, in perchlorates, where our DFT code's match a calculation with all the electrons."}, "notes": ["A Bader charge is not an oxidation state: in a salt it's usually smaller, and in an alloy it also counts how the atoms share the space.", "Our own script averages the atoms' charges, and gives any maximum of the density on a bond between two like atoms of a non-metal or metalloid to those atoms.", "The values leave out spin–orbit coupling.", "The remaining notes are on the crystal's structure and ground state.", "The ground state's two gaps alone don't show whether spin–orbit coupling has inverted the bands.", "Without spin–orbit coupling, a narrow gap in r²SCAN+rVV10 of a compound of Sb, Te, Hg or Tl can be too wide as well as too narrow.", "With spin–orbit coupling a gap in r²SCAN+rVV10 is usually too narrow, unless the bands are inverted, so it needn't be nearer the real one than the gap without."], "structure": {"cell": {"a": 9.049, "c": 13.407}, "sites": [["Tl", "4c", 0, 0, 0], ["Tl", "16l", 0.1443, 0.6443, 0.1494], ["Te", "8h", 0.3409, 0.8409, 0], ["I", "4a", 0, 0, 0.25]], "relaxed_in": "r²SCAN+rVV10", "starting_structure": "a calculated one, made by putting other elements into a structure from the Materials Project or the Crystallography Open Database and relaxing it with the learned potential PET-OMat"}, "values": {"mean_charges_e": {"Tl": 0.42, "Te": -0.75, "I": -0.58}, "mean_basin_volumes_Å3": {"Tl": 30.8, "Te": 39.0, "I": 42.5}}, "ground_state": {"method": "r²SCAN+rVV10", "program": "our DFT code", "energy_above_hull_meV_per_atom": 0, "magnetic_order": "none"}, "run_times": {"this_property": ["Our DFT code, r²SCAN+rVV10 single point with Bader charges (16 atoms, 75 k-points): 45 s on 4 vCPUs (Intel Xeon)."]}}